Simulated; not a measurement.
{"formula": "ZnPtF6", "space_group": "R-3", "property": "quasiparticle band gap", "method": {"name": "G₀W₀ from r²SCAN, without phonons or spin–orbit coupling, but for the values that name the coupling", "program": "dft", "known_error": "In our tests on nine compounds of Fe, Co, Ni, Ru or Pt without moments, whose gaps are under 3 eV, G₀W₀ from r²SCAN missed the measured gap by 0.25 eV on average, and was usually too wide."}, "notes": ["G₀W₀ from r²SCAN falls short by 0.4 eV in AgI, 0.5 in ZnO and, at worst, 1.35 in CdF₂.", "For the gap with spin–orbit coupling, each band edge is moved as the coupling moves it in r²SCAN.", "Excitons absorb light below this gap: in our calculations on halides by 0.1 eV in a network with a narrow gap, as in PbI₂, and by 0.5 to 2.3 eV where the gap is wide or the complexes are separate, as in NaCl, LiF and Cs₂TiBr₆.", "The DFT code gives the quasiparticle levels, and our own scripts extrapolate them in plane waves and k-points and interpolate them onto a denser mesh of k-points.", "Coordinates of k are in the reciprocal axes of the conventional cell."], "caution": "Some of these results are doubtful; see the notes after them.", "values": {"band_gap_eV": 5.71, "gap_type": "direct", "valence_top_at": "zone-boundary point k = (0, 0.5, 1)", "conduction_bottom_at": "zone-boundary point k = (0, 0.5, 1)", "least_direct_gap_eV": 5.71, "numerical_error_eV": 0.08, "quasiparticle_weight_at_valence_top": 0.77, "quasiparticle_weight_at_conduction_bottom": 0.79, "gap_between_the_same_states_in_r²SCAN_eV": 2.71, "gap_between_the_same_states_with_bare_exchange_eV": 14.2, "band_gap_with_spin_orbit_eV": 5.58, "gap_type_with_spin_orbit": "indirect, but nearly direct", "valence_top_with_spin_orbit_at": "Γ", "least_direct_gap_with_spin_orbit_eV": 5.61}, "structure": {"cell": {"a": 4.97, "c": 13.79}, "sites": [["Zn", "3a", 0, 0, 0], ["Pt", "3b", 0, 0, 0.5], ["F", "18f", 0.0084, 0.3555, 0.2489]], "relaxed_in": "r²SCAN", "starting_structure": "a measured one from the Crystallography Open Database"}, "ground_state": {"method": "r²SCAN", "program": "dft", "energy_above_hull_meV_per_atom": 0, "band_gap_eV": 2.71, "band_gap_with_spin_orbit_eV": 2.6, "magnetic_order": "none"}, "notes_on_the_results": {"notes": ["On 64 k-points, with the screening and the empty bands cut off at 100 eV, G₀W₀'s gap is an unconverged 5.52 eV. Extrapolating the mesh, from 27 and 64 points, changes that by 0.00 eV. Extrapolating the basis, by runs with harder PAW files and cutoffs of up to 260 eV on a coarser mesh, and by a remainder that is fitted to higher cutoffs in small cells, changes it by +0.18 eV. The numerical error is about ±0.08 eV, mostly from the basis.", "G₀W₀ more than doubles r²SCAN's gap, so it depends more than usual on that start. In our tests on 14 such crystals, a start from HSE06 gave 0.1 to 1.3 eV more, with a median of 0.45."]}, "run_times": {"this_property": ["G₀W₀@r²SCAN quasiparticle energies with their ground state, 6 runs (8 atoms): from 7 s (2×2×2 k-mesh, 259 bands, 100 eV screening cutoff) to 34 s (2×2×2 k-mesh, 976 bands, 260 eV screening cutoff) on 4 vCPUs (AMD EPYC), summing to 1.7 min.", "r²SCAN single point with band energies (8 atoms, 98 k-points, bands at 15 k-points): 7 s on 4 vCPUs (AMD EPYC).", "r²SCAN+SOC single point with band energies (8 atoms, 98 k-points, with a search for the band edges over many further k-points): 11 s on 16 vCPUs (AMD EPYC).", "Together these used 10 vCPU-minutes."]}}